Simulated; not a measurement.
{"formula": "Ca3N", "space_group": "P6_3/mcm", "property": "relaxed structure and formation energy", "method": {"name": "r²SCAN+rVV10", "program": "dft", "known_error": "On crystals of molecules or chains in our tests, it missed measured formation enthalpies by 0.07 eV per atom and volumes by 3% on average. Its competing phases and elements may have used any of our builds. Put on one zero, their energies agreed within 0.13 meV per atom in nine of ten, but about one magnetic run in fifty ended in another state."}, "notes": ["A learned potential took the relaxation's first steps, and DFT finished it. No distortion of lower symmetry was looked for, except any that an order of spins or orbitals brings, so the crystal may be unstable against one.", "The hull is built from a list of measured and predicted phases of these elements, in the same method. Most of those were relaxed by a learned potential and then loosely by DFT, which in a few left the potential's cell as it was.", "The states at the Fermi level are averaged over about 0.1 eV.", "The formation energy is relative to fcc Ca and N₂ molecules.", "Our list of phases has no other structure of this formula, so none was compared."], "values": {"formation_energy_eV_per_atom": -0.67, "energy_above_hull_meV_per_atom": 28, "cohesive_energy_eV_per_atom": 3.53, "band_gap_eV": 0.0, "states_at_fermi_level_per_eV_per_atom": 0.46, "unenhanced_sommerfeld_coefficient_mJ_per_K2_per_mol_of_atoms": 1.08, "density_g_per_cm3": 1.91, "volume_Å3_per_atom": 29.12, "magnetic_order": "none", "dimensions_of_bonding": 1, "is_polar": false, "nearest_neighbours_Å": {"Ca–N": 2.4}, "neighbours": {"Ca": "2 N at 2.40 Å (81° apart)", "N": "6 Ca at 2.40 Å [NCa₆ octahedron, angles 82 to 98°]"}, "shortest_distances_of_other_pairs_Å": {"Ca–Ca": 3.15}, "lowest_mixture_of_other_formulas": [{"formula": "Ca2N", "space_group": "R-3m", "share_of_atoms": 0.75, "formation_energy_eV_per_atom": -0.931, "structure_is_from": "the Materials Project"}, {"formula": "Ca", "share_of_atoms": 0.25}], "energy_above_that_mixture_meV_per_atom": 28}, "structure": {"cell": {"a": 6.559, "c": 6.254}, "sites": [["Ca", "6g", 0.2772, 0, 0.25], ["N", "2b", 0, 0, 0]], "relaxed_in": "r²SCAN+rVV10", "before_relaxation": {"source": "a calculated one, made by putting other elements into a structure from the Materials Project or the Crystallography Open Database and relaxing it with the learned potential PET-OMat", "space_group": "P6_3/mcm", "cell": {"a": 6.588, "c": 6.28}, "sites": [["Ca", "6g", 0.2777, 0, 0.25], ["N", "2b", 0, 0, 0]]}}, "notes_on_the_results": {"notes": ["The strongest bonds, judged by their lengths, form chains, and the shortest contact between those is Ca–Ca at 4.14 Å.", "The relaxed crystal is itself among the listed phases, one built by analogy with a form of Ba₃N.", "No moments survive from a start with parallel spins. The first, coarse run had moments, which died in the relaxation."]}, "run_times": {"relaxation_and_ground_state": ["r²SCAN+rVV10 single point, 3 runs (8 atoms): from 4 s (162 k-points, light settings) to 17 s (4×4×4 k-mesh, spin-polarised) on 4 vCPUs, summing to 32 s.", "r²SCAN+rVV10 relaxation, 2 runs (8 atoms): 14 s (8×8×8 k-mesh, 6 steps) and 42 s (6×6×6 k-mesh, spin-polarised, 5 steps) on 4 vCPUs.", "r²SCAN+rVV10 single point with band energies (8 atoms, 252 k-points, bands at 102 k-points): 14 s on 4 vCPUs (Intel Xeon 6975P-C).", "Together these used 6.8 vCPU-minutes."]}}